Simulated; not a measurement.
{"formula": "MoFeRh2", "space_group": "I4/mmm", "property": "relaxed structure and formation energy", "method": {"name": "r²SCAN", "program": "dft", "known_error": "On magnetic metals in our tests, it missed measured formation enthalpies by 0.08 eV per atom and volumes by 2% on average. Its competing phases and elements may have used any of our builds. Put on one zero, their energies agreed within 0.13 meV per atom in nine of ten, but about one magnetic run in fifty ended in another state."}, "notes": ["A learned potential took the relaxation's first steps, and DFT finished it. No distortion of lower symmetry was looked for, except any that an order of spins or orbitals brings, so the crystal may be unstable against one.", "The hull is built from a list of measured and predicted phases of these elements, in the same method. Most of those were relaxed by a learned potential and then loosely by DFT, which in a few left the potential's cell as it was.", "In our tests the cohesive energies of 22 transition metals missed by 0.4 eV per atom on average, and a compound carries its elements' errors in proportion.", "The states at the Fermi level are averaged over about 0.1 eV.", "The formation energy is relative to bcc Mo, ferromagnetic bcc Fe and fcc Rh.", "Our list of phases has no other structure of this formula, so none was compared.", "r²SCAN puts the magnetic metals Cr, Fe and Co too low in energy beside many of their compounds, so one that has been made can seem unstable, most of all where that element is among its competing phases. In our tests, the formation energies of CoSb, Co₂P, Zr₂Co, HfCo₂, FeGe, FeSi and Cr₃Si lay about 0.1 to 0.2 eV per atom above measured ones, but those of Pt's alloys with Cr or Fe (CrPt₃, FePt, FePt₃ and Fe₃Pt) lay about as far below.", "r²SCAN can give a metal moments that are too large, or that the real one lacks, and can choose the wrong order."], "caution": "Some of these results are doubtful; see the notes after them.", "values": {"formation_energy_eV_per_atom": -0.158, "energy_above_hull_meV_per_atom": 62, "cohesive_energy_eV_per_atom": 5.45, "band_gap_eV": 0.0, "states_at_fermi_level_per_eV_per_atom": 0.65, "unenhanced_sommerfeld_coefficient_mJ_per_K2_per_mol_of_atoms": 1.54, "density_g_per_cm3": 10.77, "volume_Å3_per_atom": 13.78, "magnetic_order": "ferromagnetic", "kind_of_order_is_decided_in_this_method": false, "net_moment_μB_per_formula_unit": 2.74, "dimensions_of_bonding": 3, "is_polar": false, "nearest_neighbours_Å": {"Fe–Rh": 2.68, "Mo–Rh": 2.68}, "neighbours": {"Mo": "8 Rh at 2.68 Å and 4 Fe at 2.72 Å [cuboctahedron]", "Fe": "8 Rh at 2.68 Å and 4 Mo at 2.72 Å [cuboctahedron]", "Rh": "4 Mo at 2.68 Å, 4 Fe at 2.68 Å and 4 Rh at 2.72 Å [cuboctahedron]"}, "shortest_distances_of_other_pairs_Å": {"Mo–Mo": 3.85, "Fe–Fe": 3.85}, "lowest_mixture_of_other_formulas": [{"formula": "MoRh2", "space_group": "Pnma", "share_of_atoms": 0.525, "formation_energy_eV_per_atom": -0.256, "structure_is_from": "Alexandria"}, {"formula": "Fe5Rh3", "space_group": "Cmmm", "share_of_atoms": 0.4, "formation_energy_eV_per_atom": -0.212, "structure_is_from": "Alexandria"}, {"formula": "Mo", "share_of_atoms": 0.075}], "energy_above_that_mixture_meV_per_atom": 62}, "structure": {"cell": {"a": 3.846, "c": 7.454}, "sites": [["Mo", "2a", 0, 0, 0], ["Fe", "2b", 0, 0, 0.5], ["Rh", "4d", 0, 0.5, 0.25]], "relaxed_in": "r²SCAN", "before_relaxation": {"source": "a calculated one from the Alexandria database", "space_group": "I4/mmm", "cell": {"a": 3.846, "c": 7.558}, "sites": [["Mo", "2a", 0, 0, 0], ["Fe", "2b", 0, 0, 0.5], ["Rh", "4d", 0, 0.5, 0.25]]}}, "notes_on_the_results": {"notes": ["Another state ties with parallel spins, which are shown by convention.", "The magnetic order is undecided, since the lowest states are too close to rank with confidence."]}, "run_times": {"relaxation_and_ground_state": ["The learned potential PET-OMat, first guess at the structure, which DFT may not use (4 atoms): 7 s on 4 vCPUs (Intel Xeon).", "r²SCAN single point, 2 runs (4 atoms, spin-polarised): 8 s (147 k-points) and 12 s (600 k-points, light settings) on 4 vCPUs (AMD EPYC).", "r²SCAN relaxation (4 atoms, 800 k-points, spin-polarised, 5 steps): 14 s on 4 vCPUs (AMD EPYC).", "r²SCAN relaxation, 2 runs (spin-polarised, 4 steps): 9 s (8 atoms, 384 k-points) and 13 s (4 atoms, 3,888 k-points) on 16 vCPUs (AMD EPYC).", "r²SCAN single point, 8 runs (light settings): from 6 s (4 atoms, 600 k-points) to 21 s (8 atoms, 300 k-points, spin-polarised) on 4 vCPUs (AMD EPYC), summing to 91 s.", "r²SCAN single point, 3 runs (spin-polarised): from 15 s (16 atoms, 256 k-points, light settings) to 20 s (8 atoms, 1,944 k-points) on 16 vCPUs (AMD EPYC), summing to 50 s.", "r²SCAN single point with band energies (4 atoms, 3,888 k-points, bands at 301 k-points, spin-polarised): 13 s on 16 vCPUs (AMD EPYC).", "Together these used 31 vCPU-minutes."]}}